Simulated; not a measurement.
{"formula": "Cs2GeI4", "space_group": "I4/mmm", "property": "effective masses", "method": {"name": "r²SCAN+rVV10 without spin–orbit coupling or phonons, as the bare bands' conductivity masses, averaged over each edge's carriers at 300 K", "program": "The DFT code and BoltzTraP2 26.3.1", "known_error": "In our tests against HSE06 with spin–orbit coupling, r²SCAN's mean masses were 8% off for the electrons of 12 semiconductors and 13% off for the holes of nine, which were mostly too light."}, "notes": ["A carrier's mass is the harmonic mean over directions.", "The distance to the next band is the least at one k-point, among the states within 0.1 eV of the edge.", "Spin–orbit coupling on its heavy atoms can change the masses markedly.", "Values are capped at 50 mₑ. A heavier mass is only rough, and the interpolation's noise can make it far too light.", "Coordinates of k are in the reciprocal axes of the conventional cell.", "The remaining notes are on the crystal's structure and ground state.", "With spin–orbit coupling a gap in r²SCAN+rVV10 is usually too narrow, so it needn't be nearer the real one than the gap without."], "caution": "The crystal's structure or ground state is in some doubt; see the notes after the results.", "structure": {"cell": {"a": 5.828, "c": 18.968}, "sites": [["Cs", "4e", 0, 0, 0.3594], ["Ge", "2a", 0, 0, 0], ["I", "4c", 0, 0.5, 0], ["I", "4e", 0, 0, 0.1595]], "relaxed_in": "r²SCAN+rVV10", "starting_structure": "a calculated one from the Open Quantum Materials Database"}, "values": {"electron_mass_mₑ": 0.19, "electron_masses_by_direction_mₑ": {"in the ab plane": 0.13, "along c": 18}, "electron_density_of_states_mass_mₑ": 0.92, "effective_density_of_conduction_states_at_300_K_per_cm3": 2.2e+19, "conduction_bottom_at": "zone-boundary point k = (0.5, 0.5, 0)", "distance_to_the_next_conduction_band_eV": 0.0, "hole_mass_mₑ": 0.14, "hole_masses_by_direction_mₑ": {"in the ab plane": 0.092, "along c": "over 50"}, "hole_density_of_states_mass_mₑ": 0.52, "effective_density_of_valence_states_at_300_K_per_cm3": 9.3e+18, "valence_top_at": "zone-boundary point k = (0.5, 0.5, 0)", "distance_to_the_next_valence_band_eV": 1.07}, "ground_state": {"method": "r²SCAN+rVV10", "program": "dft", "energy_above_hull_meV_per_atom": 14, "magnetic_order": "none"}, "notes_on_the_results": {"notes": ["Holes, whose edge lies at the zone-boundary point k = (0.5, 0.5, 0): 0.092 mₑ in the ab plane and 930 along c, with a harmonic mean of 0.14. Their density-of-states mass, with all bands and valleys, is 0.52 mₑ. At the edge's own wavevector, the next band lies 1.15 eV lower. Among the states within 0.1 eV of the edge, that vertical distance falls to about 1.07 eV.", "The remaining notes are on the crystal's structure and ground state.", "At its size, the gap in r²SCAN+rVV10 is typically 20 to 40% too narrow, by our tests, and can be under half the real one."]}, "run_times": {"this_property": ["r²SCAN+rVV10 single point with band energies, 2 runs (7 atoms, 32 k-points): 10 s (bands at 1 k-point) and 16 s (bands at 20 k-points) on 4 vCPUs (Intel Xeon).", "r²SCAN+rVV10 single point with band energies, 5 runs (7 atoms, 32 k-points): from 5 s (bands at 74 k-points) to 27 s (bands at 320 k-points) on 16 vCPUs, summing to 68 s.", "BoltzTraP2, band interpolation and Boltzmann transport (7 atoms, 3 bands, 533 irreducible k-points): 7 s on 4 vCPUs (Intel Xeon).", "Together these used 20 vCPU-minutes."]}}